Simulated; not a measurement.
{"formula": "BaAu3Sn4", "space_group": "P4/mmm", "property": "plasma frequency and Fermi velocity", "method": {"name": "r²SCAN", "program": "The DFT code and BoltzTraP2 26.3.1", "known_error": "In our tests on 28 metals, its plasma frequencies missed the measured ones by 13% in the median and were mostly too high, most of all in the magnets Fe and FeSn, at 1.7 and 2.6 times the measured."}, "notes": ["BoltzTraP2 interpolated the bands from 12166 irreducible k-points. The sums over the Fermi surface are at 300 K, without spin–orbit coupling. The plasma frequency is Drude's, unscreened. All electrons are taken to have one mean free path λ, which isn't calculated. Correlations that make electrons heavier are left out."], "values": {"plasma_frequency_eV": 4.82, "rms_fermi_velocity_1e5_m_per_s": 8.2, "resistivity_times_mean_free_path_1e-16_ohm_m2": 19.2, "lowest_plasma_frequency_eV": 2.45, "highest_plasma_frequency_eV": 5.65, "resistivity_times_mean_free_path_along_best_axis_1e-16_ohm_m2": 14.4, "resistivity_times_mean_free_path_along_worst_axis_1e-16_ohm_m2": 57.0}, "structure": {"cell": {"a": 4.839, "c": 8.812}, "sites": [["Ba", "1a", 0, 0, 0], ["Au", "1b", 0, 0, 0.5], ["Au", "2h", 0.5, 0.5, 0.1559], ["Sn", "4i", 0, 0.5, 0.3205]], "relaxed_in": "r²SCAN", "starting_structure": "a calculated one from the Alexandria database"}, "ground_state": {"method": "r²SCAN", "program": "dft", "energy_above_hull_meV_per_atom": 37, "magnetic_order": "none"}, "notes_on_the_results": {"notes": ["The plasma frequency is 5.65 eV in the ab plane and 2.45 along c, with a root mean square of 4.82. On their own k-mesh, these sums have 0.34 states per eV and atom at the Fermi level.", "The resistivity times λ is 14.4 × 10⁻¹⁶ Ω m² in the ab plane and 57.0 along c, with a harmonic mean of 19.2."]}, "run_times": {"this_property": ["r²SCAN single point with band energies, 2 runs (8 atoms, 192 k-points): 17 s (bands at 50 k-points) and 26 s (bands at 108 k-points) on 4 vCPUs (AMD EPYC).", "r²SCAN single point with band energies, 21 runs (8 atoms, 192 k-points): from 9 s (bands at 256 k-points) to 35 s (bands at 1,520 k-points) on 16 vCPUs (AMD EPYC), summing to 8.1 min.", "BoltzTraP2, band interpolation and Boltzmann transport, 5 runs (8 atoms): from 5 s (4 bands, 50 irreducible k-points) to 23 s (5 bands, 1,680 irreducible k-points) on 4 vCPUs (AMD EPYC), summing to 51 s.", "BoltzTraP2, band interpolation and Boltzmann transport, 2 runs (8 atoms, 5 bands): 93 s (4,400 irreducible k-points) and 19 min (12,166 irreducible k-points) on 32 vCPUs (AMD EPYC).", "Together these used 13 vCPU-hours."]}}